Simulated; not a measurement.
{"formula": "AlPO4", "space_group": "C2", "property": "electric field gradients and quadrupole couplings", "method": {"name": "r²SCAN", "program": "dft", "known_error": "In our tests on 74 crystals, 83 quadrupole couplings of various elements lay typically 10% from the measured ones, and within 25% four times in five, though small ones can be far off."}, "notes": ["The gradients are for atoms at rest. Vzz is the tensor's principal value of largest size. A coupling is the size of eQVzz/h, for the isotope's tabulated quadrupole moment Q (Stone, IAEA, INDC(NDS)-0833, 2021). A site's number counts its element's sites in the structure's order.", "The remaining notes are on the crystal's structure and ground state.", "A real form can lie above another if it is made at high pressure or temperature. DFT can also misrank two forms, as r²SCAN puts rutile above anatase, and hcp Co above bcc.", "The gap in r²SCAN is typically 20 to 30% too narrow, by our tests."], "caution": "Some of these results are doubtful; see the notes after them.", "structure": {"cell": {"a": 16.667, "b": 5.137, "c": 13.603, "beta": 91.35}, "sites": [["Al", "4c", 0.0494, 0, 0.2315], ["Al", "4c", 0.1483, 0.3942, 0.537], ["Al", "4c", 0.1679, 0.512, 0.9148], ["P", "4c", 0.054, 0.5002, 0.731], ["P", "4c", 0.146, 1.0114, 0.0391], ["P", "4c", 0.1649, 0.8946, 0.4129], ["O", "4c", 0.014, 0.3169, 0.2419], ["O", "4c", 0.0262, 0.7815, 0.7413], ["O", "4c", 0.0809, 0.9497, 0.1121], ["O", "4c", 0.0772, 0.4512, 0.6249], ["O", "4c", 0.1401, 0.6189, 0.4414], ["O", "4c", 0.1322, 0.0848, 0.4888], ["O", "4c", 0.1337, 0.2877, 1.0001], ["O", "4c", 0.1272, 0.4536, 0.7986], ["O", "4c", 0.1313, 0.9569, 0.3109], ["O", "4c", 0.1399, 0.8215, 0.9528], ["O", "4c", 0.2283, 0.987, 0.0908], ["O", "4c", 0.2438, 0.4171, 0.5902]], "relaxed_in": "r²SCAN", "starting_structure": "a measured one from the Crystallography Open Database"}, "values": {"sites": {"Al1": {"Vzz_1e21_V_per_m2": 0.36, "asymmetry": 0.64, "Vzz_axis": "at 38° to its shortest bond (to O)", "isotope": "27Al", "quadrupole_coupling_size_MHz": 1.28, "highest_NQR_line_MHz": 0.358}, "Al2": {"Vzz_1e21_V_per_m2": 0.69, "asymmetry": 0.45, "Vzz_axis": "towards a neighbouring O", "isotope": "27Al", "quadrupole_coupling_size_MHz": 2.43, "highest_NQR_line_MHz": 0.704}, "Al3": {"Vzz_1e21_V_per_m2": 0.67, "asymmetry": 0.91, "Vzz_axis": "at 73° to its shortest bond (to O)", "isotope": "27Al", "quadrupole_coupling_size_MHz": 2.37, "highest_NQR_line_MHz": 0.637}, "P1": {"Vzz_1e21_V_per_m2": 0.26, "asymmetry": 0.84}, "P2": {"Vzz_1e21_V_per_m2": 0.87, "asymmetry": 0.68}, "P3": {"Vzz_1e21_V_per_m2": 0.86, "asymmetry": 0.81}, "O1": {"Vzz_1e21_V_per_m2": 10.7, "asymmetry": 0.13, "isotope": "17O", "quadrupole_coupling_size_MHz": 6.6, "highest_NQR_line_MHz": 1.97}, "O2": {"Vzz_1e21_V_per_m2": 10.7, "asymmetry": 0.09, "isotope": "17O", "quadrupole_coupling_size_MHz": 6.65, "highest_NQR_line_MHz": 1.99}, "O3": {"Vzz_1e21_V_per_m2": 10.6, "asymmetry": 0.16, "isotope": "17O", "quadrupole_coupling_size_MHz": 6.54, "highest_NQR_line_MHz": 1.95}, "O4": {"Vzz_1e21_V_per_m2": 10.8, "asymmetry": 0.06, "isotope": "17O", "quadrupole_coupling_size_MHz": 6.69, "highest_NQR_line_MHz": 2.0}, "O5": {"Vzz_1e21_V_per_m2": 10.4, "asymmetry": 0.17, "isotope": "17O", "quadrupole_coupling_size_MHz": 6.41, "highest_NQR_line_MHz": 1.91}, "O6": {"Vzz_1e21_V_per_m2": 10.3, "asymmetry": 0.13, "isotope": "17O", "quadrupole_coupling_size_MHz": 6.35, "highest_NQR_line_MHz": 1.9}, "O7": {"Vzz_1e21_V_per_m2": 10.4, "asymmetry": 0.14, "isotope": "17O", "quadrupole_coupling_size_MHz": 6.42, "highest_NQR_line_MHz": 1.92}, "O8": {"Vzz_1e21_V_per_m2": 10.5, "asymmetry": 0.14, "isotope": "17O", "quadrupole_coupling_size_MHz": 6.51, "highest_NQR_line_MHz": 1.94}, "O9": {"Vzz_1e21_V_per_m2": 10.7, "asymmetry": 0.09, "isotope": "17O", "quadrupole_coupling_size_MHz": 6.62, "highest_NQR_line_MHz": 1.98}, "O10": {"Vzz_1e21_V_per_m2": 10.4, "asymmetry": 0.13, "isotope": "17O", "quadrupole_coupling_size_MHz": 6.42, "highest_NQR_line_MHz": 1.92}, "O11": {"Vzz_1e21_V_per_m2": 10.5, "asymmetry": 0.09, "isotope": "17O", "quadrupole_coupling_size_MHz": 6.52, "highest_NQR_line_MHz": 1.95}, "O12": {"Vzz_1e21_V_per_m2": 10.7, "asymmetry": 0.07, "isotope": "17O", "quadrupole_coupling_size_MHz": 6.59, "highest_NQR_line_MHz": 1.98}}}, "ground_state": {"method": "r²SCAN", "program": "dft", "energy_above_hull_meV_per_atom": 14, "magnetic_order": "none"}, "notes_on_the_results": {"notes": ["By Löwdin's projections, Al1's p orbital along the axis of Vzz holds 0.35 electrons, and the two across it 0.35 each on average; Al2's p orbital along the axis of Vzz holds 0.35 electrons, and the two across it 0.36 each on average; Al3's p orbital along the axis of Vzz holds 0.35 electrons, and the two across it 0.36 each on average. These counts move charge from anions to cations, so they compare only between sites with like neighbours, and to about 0.03 electron. In our tests an imbalance of under 0.2 electron followed the gradient poorly.", "Where the asymmetry is near 1, Vzz's sign and axis say little.", "The remaining notes are on the crystal's structure and ground state.", "The crystal's relaxation moved far from the starting structure.", "The crystal lies 14 meV per atom above another structure of this formula, a measured one (COD 9010367) in space group P3_121."]}, "run_times": {"this_property": ["r²SCAN single point with electric field gradients (36 atoms, 80 k-points): 22 s on 16 vCPUs (AMD EPYC).", "r²SCAN single point (36 atoms, 80 k-points): 34 s on 16 vCPUs (AMD EPYC).", "Together these used 15 vCPU-minutes."]}}